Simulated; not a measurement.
{"formula": "BaIn2As2", "space_group": "P6_3/mmc", "property": "plasma frequency and Fermi velocity", "method": {"name": "r²SCAN+rVV10", "program": "The DFT code and BoltzTraP2 26.3.1", "known_error": "In our tests on 28 metals, its plasma frequencies missed the measured ones by 13% in the median and were mostly too high, most of all in the magnets Fe and FeSn, at 1.7 and 2.6 times the measured."}, "caution": "Some of these results are doubtful; see the notes after them.", "values": {"plasma_frequency_eV": null, "rms_fermi_velocity_1e5_m_per_s": null, "resistivity_times_mean_free_path_1e-16_ohm_m2": null}, "structure": {"cell": {"a": 4.306, "c": 18.577}, "sites": [["Ba", "2a", 0, 0, 0], ["In", "4f", "1/3", "2/3", 0.1751], ["As", "4f", "1/3", "2/3", 0.6146]], "relaxed_in": "r²SCAN+rVV10", "starting_structure": "a calculated one, made by putting other elements into a structure from the Materials Project or the Crystallography Open Database and relaxing it with the learned potential PET-OMat"}, "ground_state": {"method": "r²SCAN+rVV10", "program": "dft", "energy_above_hull_meV_per_atom": 7, "magnetic_order": "none"}, "notes_on_the_results": {"notes": ["The sums over the Fermi surface are at 300 K, without spin–orbit coupling. The plasma frequency is Drude's, unscreened. All electrons are taken to have one mean free path λ, which isn't calculated. Correlations that make electrons heavier are left out. The figures below failed a check, so they are only a guide, and aren't given as values.", "The plasma frequency is 0.11 eV in the ab plane and 0.31 along c, with a root mean square of 0.20. The root-mean-square velocity is 6.31 × 10⁵ m/s. On their own k-mesh, these sums have 0.001 states per eV and atom at the Fermi level.", "The resistivity times λ is 22000 × 10⁻¹⁶ Ω m² in the ab plane and 3700 along c, with a harmonic mean of 8400. A product of over 999 isn't given as a value, since it is only rough, and the k-mesh's noise can make it far too low.", "With under 0.02 states per eV and atom at the Fermi level the sums are unsure, since the k-meshes may miss or misjudge such small pockets of carriers. The valence and conduction bands overlap by next to nothing, if at all, so the number of carriers depends strongly on the temperature.", "These figures aren't quite converged: between the two densest k-meshes that were used, the lowest, the middle and the highest plasma frequency differ by 0.01, 0.01 and 0.01 eV, and their root mean square by 4%.", "A plasma frequency under 0.2 eV may be mostly the k-mesh's noise.", "A check of the slopes at some points suggests that the interpolation makes the plasma frequency about 3% too low.", "The remaining notes are on the crystal's structure and ground state.", "The crystal lies 7 meV per atom above another structure of this formula, one built by analogy with a form of BaIn₂P₂, in space group P2_1/m.", "The ground state's bands, in r²SCAN+rVV10, touch or overlap only slightly, and that functional can close a real gap."]}, "run_times": {"this_property": ["r²SCAN+rVV10 single point with band energies, 23 runs (10 atoms, 243 k-points): from 4 s (bands at 32 k-points) to 1.9 min (bands at 1,014 k-points) on 16 vCPUs, summing to 14 min.", "BoltzTraP2, band interpolation and Boltzmann transport, 6 runs (10 atoms, 2 bands): from 2 s (32 irreducible k-points) to 69 s (2,648 irreducible k-points) on 4 vCPUs (AMD EPYC), summing to 91 s.", "BoltzTraP2, band interpolation and Boltzmann transport, 2 runs (10 atoms, 2 bands): 5.8 min (7,095 irreducible k-points) and 29 min (14,630 irreducible k-points) on 32 vCPUs (AMD EPYC).", "Together these used 22 vCPU-hours."]}}